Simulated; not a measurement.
{"formula": "Ca2Pt3Si", "space_group": "P6_3/mmc", "property": "relaxed structure and formation energy", "method": {"name": "r²SCAN", "program": "our DFT code", "known_error": "On alloys and other crystals with few anions or none in our tests, it missed measured formation enthalpies by 0.05 eV per atom and volumes by 1.5% on average. Its competing phases and elements may have used any of our builds. Put on one zero, their energies agreed within 0.13 meV per atom in nine of ten, but about one magnetic run in fifty ended in another state."}, "notes": ["A learned potential took the relaxation's first steps, and DFT finished it. No distortion of lower symmetry was looked for, except any that an order of spins or orbitals brings, so the crystal may be unstable against one.", "The values with spin–orbit coupling rest on a further run, with no atom moved. All the others leave it out. In our tests on six compounds, our DFT code and VASP differed by 0.01 eV per atom on average in the coupling's effect on the formation energy.", "The hull is built from a list of measured and predicted phases of these elements, in the same method. Most of those were relaxed by a learned potential and then loosely by DFT, which in a few left the potential's cell as it was.", "In our tests the cohesive energies of 22 transition metals missed by 0.4 eV per atom on average, and a compound carries its elements' errors in proportion.", "The states at the Fermi level are averaged over about 0.1 eV.", "The formation energy is relative to fcc Ca, fcc Pt and diamond Si."], "caution": "Some of these results are doubtful; see the notes after them.", "values": {"formation_energy_eV_per_atom": -1.03, "energy_above_hull_meV_per_atom": 40, "cohesive_energy_eV_per_atom": 5.34, "band_gap_eV": 0.0, "states_at_fermi_level_per_eV_per_atom": 0.5, "unenhanced_sommerfeld_coefficient_mJ_per_K2_per_mol_of_atoms": 1.18, "density_g_per_cm3": 10.73, "volume_Å3_per_atom": 17.89, "magnetic_order": "none", "formation_energy_with_spin_orbit_eV_per_atom": -1.009, "band_gap_with_spin_orbit_eV": 0.0, "states_at_fermi_level_with_spin_orbit_per_eV_per_atom": 0.47, "dimensions_of_bonding": 3, "is_polar": false, "nearest_neighbours_Å": {"Pt–Si": 2.58, "Ca–Pt": 3.0}, "neighbours": {"Ca": "9 Pt (3 at 3.00 and 6 at 3.15 Å), 4 Ca (1 at 3.02 and 3 at 3.36 Å) and 3 Si at 3.24 Å", "Pt": "2 Si at 2.58 Å, 4 Pt (2 at 2.76 and 2 at 2.78 Å) and 6 Ca (2 at 3.00 and 4 at 3.15 Å)", "Si": "6 Pt at 2.58 Å and 6 Ca at 3.24 Å [icosahedron]"}, "lowest_mixture_of_other_formulas": [{"formula": "Ca2Pt2Si", "space_group": "Fdd2", "share_of_atoms": 0.417, "formation_energy_eV_per_atom": -1.088, "structure_is_by_analogy": true}, {"formula": "CaPt2Si", "space_group": "Cmcm", "share_of_atoms": 0.333, "formation_energy_eV_per_atom": -1.082, "structure_is_from": "our own calculations"}, {"formula": "CaPt2", "space_group": "Fd-3m", "share_of_atoms": 0.25, "formation_energy_eV_per_atom": -1.024, "structure_is_from": "the Materials Project"}], "energy_above_that_mixture_meV_per_atom": 40}, "structure": {"cell": {"a": 5.534, "c": 8.095}, "sites": [["Ca", "4f", "1/3", "2/3", 0.0637], ["Pt", "6h", 0.8327, 0.6654, 0.25], ["Si", "2a", 0, 0, 0]], "relaxed_in": "r²SCAN", "before_relaxation": {"source": "a calculated one from the Alexandria database", "space_group": "P6_3/mmc", "cell": {"a": 5.569, "c": 8.154}, "sites": [["Ca", "4f", "1/3", "2/3", 0.0635], ["Pt", "6h", 0.8323, 0.6646, 0.25], ["Si", "2a", 0, 0, 0]]}}, "notes_on_the_results": {"notes": ["Another structure of this formula, one from OQMD in space group R-3m, lies 35 meV per atom below the crystal. That structure has a formation energy of −1.065 eV per atom and 17.9 Å³ per atom, and is listed with 6 atoms in its primitive cell. On its own mesh of k-points, that structure's gap is zero in r²SCAN.", "No lower state came from starting with parallel spins."]}, "run_times": {"relaxation_and_ground_state": ["The learned potential PET-MAD, first guess at the structure, which DFT may not use (12 atoms): 11 s on 4 vCPUs (AMD EPYC).", "Our DFT code, r²SCAN single point, 5 runs (12 atoms): from 15 s (486 k-points) to 41 s (245 k-points, spin-polarised, light settings) on 4 vCPUs, summing to 2.3 min.", "Our DFT code, r²SCAN relaxation, 2 runs (12 atoms): 9 s (486 k-points, 4 steps) and 11 s (245 k-points, 5 steps) on 16 vCPUs (AMD EPYC).", "Our DFT code, r²SCAN single point with band energies (12 atoms, 245 k-points, bands at 95 k-points): 11 s on 16 vCPUs (AMD EPYC).", "Our DFT code, r²SCAN single point with density of states (12 atoms, 108 k-points, 864-point k-mesh for the density of states): 18 s on 4 vCPUs (Intel Xeon).", "Our DFT code, r²SCAN+SOC single point with density of states (12 atoms, 108 k-points, 864-point k-mesh for the density of states): 31 s on 16 vCPUs (Intel Xeon).", "Together these used 28 vCPU-minutes."]}}